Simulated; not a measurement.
{"formula": "SrCrO4", "space_group": "P2_1/c", "property": "relaxed structure and ground state", "method": {"name": "LDA", "program": "dft", "in_general": "The crystal is relaxed with density functional theory in a plane-wave PAW code, using LDA, the local density approximation, with spin. DFT starts from a learned potential's guess (PET-MAD or PET-OMat) where that lies near the starting structure, and from the starting structure too where the guess goes far. A few collinear magnetic orders are tried wherever a moment survives, and the relaxation keeps the starting symmetry unless such an order lowers it. All this is at 0 K, for perfectly ordered crystals, without zero-point energy, spin–orbit coupling, a Hubbard U or long-range dispersion forces.", "caveats": ["Its PAW files were made for PBE, and in tests two programs' LDA formation energies typically differed by 0.01 eV per atom, and by 0.02 in oxides."]}, "structure": {"cell": {"a": 6.572, "b": 7.244, "c": 8.404, "beta": 126.6}, "sites": [["Sr", "4e", 0.1662, 0.1585, 0.271], ["Cr", "4e", 0.3144, 0.6664, 0.1982], ["O", "4e", 0.1167, 0.6593, 0.6196], ["O", "4e", 0.2033, 0.5028, 0.2608], ["O", "4e", 0.3313, 0.6023, 0.021], ["O", "4e", 0.3987, 0.224, 0.1188]], "relaxed_in": "LDA", "starting_structure": "a measured one from the Crystallography Open Database", "before_relaxation": {"space_group": "P2_1/c", "cell": {"a": 6.741, "b": 7.375, "c": 8.591, "beta": 126.77}, "sites": [["Sr", "4e", 0.1699, 0.159, 0.2719], ["Cr", "4e", 0.3108, 0.6649, 0.1977], ["O", "4e", 0.1177, 0.6627, 0.6201], ["O", "4e", 0.2022, 0.5055, 0.2584], ["O", "4e", 0.3275, 0.6012, 0.0256], ["O", "4e", 0.4105, 0.2179, 0.1224]]}}, "values": {"volume_Å3_per_atom": 13.38, "density_g_per_cm3": 4.21, "formation_energy_eV_per_atom": -2.683, "band_gap_eV": 2.8, "least_direct_gap_eV": 2.83, "magnetic_order": "none"}, "measured": ["Measured at an unlisted temperature: a = 6.741 Å, b = 7.375 Å, c = 8.591 Å and β = 126.77° (Effenberger and Pertlik, Zeitschrift für Kristallographie, 1986; COD 9014695). The relaxed volume is 6.1% smaller. In the measured cell, the relaxed fractional coordinates put every atom within 0.08 Å of its measured place."], "notes_on_the_results": {"notes": ["Relaxed SrCrO₄: space group P2_1/c, 24 atoms in the primitive cell, 13.38 Å³ per atom, 4.21 g/cm³", "Neighbours: Sr has 10 O (9 at 2.51 to 2.84 and 1 at 3.19 Å). Cr has 4 O (1 at 1.62, 2 at 1.63 and 1 at 1.64 Å) [CrO₄ tetrahedron, angles 105 to 112°]. O1 has 1 Cr at 1.64 Å and 3 Sr (1 at 2.55, 1 at 2.64 and 1 at 2.84 Å). O2 has 1 Cr at 1.63 Å and 2 Sr at 2.51 and 2.54 Å. O3 has 1 Cr at 1.63 Å and 3 Sr (1 at 2.54, 1 at 2.69 and 1 at 3.19 Å). O4 has 1 Cr at 1.62 Å and 2 Sr at 2.51 and 2.55 Å. The shortest Sr–Cr distance is 3.27 Å.", "Formation energy: −2.683 eV per atom, from fcc Sr (space group Fm-3m), bcc Cr (space group Im-3m) and O₂ molecules.", "Magnetism: no moments survive from a start with parallel spins.", "Band gap (LDA): 2.80 eV, indirect, from the zone-boundary point k = (0.5, 0, 0) to a point near k = (0.11, 0.2, 0.13). The least direct gap is 2.83 eV, at a point near k = (0.5, 0.09, 0). Here k is in the reciprocal axes of the conventional cell."]}, "run_times": {"this_calculation": ["The learned potential PET-OMat, first guess at the structure, which DFT may not use (24 atoms): 11 s on 4 vCPUs (AMD EPYC).", "LDA single point (24 atoms, 36 k-points, spin-polarised): 15 s on 4 vCPUs (AMD EPYC).", "LDA single point (24 atoms, 126 k-points): 9 s on 16 vCPUs (AMD EPYC).", "LDA relaxation (24 atoms, 36 k-points, 6 steps): 6 s on 16 vCPUs (AMD EPYC).", "LDA single point with band energies (24 atoms, 36 k-points, bands at 77 k-points): 15 s on 16 vCPUs (AMD EPYC).", "LDA single point with band energies, 2 runs (24 atoms, 36 k-points): 11 s (bands at 9 k-points) and 13 s (bands at 23 k-points) on 4 vCPUs (AMD EPYC).", "Together these used 11 vCPU-minutes."]}}